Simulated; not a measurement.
{"material": "amorphous Ca₀.₅Si₀.₅O₁.₂₉N₀.₁₄ on 4H-SiC", "family": "amorphous insulators on GaN and silicon carbide", "design": {"channel": "4H-SiC", "host": "Si", "guest": "Ca", "share": 0.5, "nitrogen": 0.1}, "what": "one cell of amorphous Ca₀.₅Si₀.₅O₁.₂₉N₀.₁₄", "formula": "Ca24N6O63Si24", "method": "Quenched from the melt with the learned potential PET-MAD, which also gave the vibrations, and relaxed with its cell in r²SCAN (our DFT code). The gap with vibrations is from one snapshot, so its difference from the gap at rest is noisy. A gap is at Γ. It passes over one filled level for every 20 anions, and up to as many empty ones that are spread over fewer than ten atoms. The optical permittivity is from r²SCAN in VASP.", "check_against_measurements": {"summary": "Barriers for holes were compared with 18 photoemission values from three groups, mostly of simple oxides on GaN. A change of insulator within one group's values was 0.63 eV off, against 1.03 eV for predicting no change, but among the metal oxides alone it was hardly better than predicting no change. Barriers for electrons failed the same check (1.6 eV off, no better than no change), and oxynitrides, the interface's own dipole and the other properties are unchecked.", "properties": {"barrier for holes": {"bar": "missed, with an error in a change of 0.63 eV, where 0.5 was allowed and predicting no change gives 1.03", "least_change_taken_as_resolved": "0.65 eV"}}, "failed": {"barrier for electrons": "an error in a change of 1.63 eV, against a bar of 0.50 and 1.60 for predicting no change"}}, "known_limit": "Against 12 measured cases on GaN and SiC, ten of this method's conduction edges were within about 0.8 eV, as often high as low. MgO's was about 3 eV too low, and that of an oxide of Al and Ti 1.5 eV too high. So a change in the barrier for electrons between insulators was no better than predicting none.", "caveats": ["By our own rule, a cell is partly crystallised if its cations' strongest Bragg peak is over half a perfect crystal's. Glassy ones have 0.15 to 0.4 of it, and some lie between.", "The hybrid's gaps of these glasses can miss those of real films by about 2 eV either way. Silica's is 9.9 eV against a measured 8.9 (Afanas'ev and Stesmans, 2000), and MgO's barriers on GaN are 2.3 eV for holes and 0.1 for electrons, against a measured 1.2 and 2.8 (Supardan and colleagues, 2019)."], "quench_ps": 13.8, "partly_crystallised": false, "density_g_cm3": 2.687, "optical_permittivity_zz": 2.675, "gap_ev": {"r2scan": 4.153, "hse06": 5.159, "dielectric_dependent_pbe0": 7.018, "dielectric_dependent_pbe0_with_vibrations": 6.815}, "cations": {"Ca": {"anions_around": 5.792, "median_bond_angstrom": 2.39}, "Si": {"anions_around": 4.0, "median_bond_angstrom": 1.639}}, "largest_force_left_ev_angstrom": 0.032, "structure_from_learned_potential": {"lattice_angstrom": [[11.916, 0.0, 0.0], [0.0, 11.916, 0.0], [0.0, 0.0, 11.916]], "sites_fractional": [["Ca", 0.0922, 0.7226, 0.1447], ["O", 0.028, 0.8593, 0.9826], ["Ca", 0.3692, 0.3304, 0.1432], ["O", 0.6691, 0.2469, 0.2952], ["O", 0.5253, 0.1088, 0.3941], ["O", 0.5439, 0.87, 0.5065], ["O", 0.5951, 0.4954, 0.3632], ["Ca", 0.6421, 0.9601, 0.3551], ["O", 0.3178, 0.0661, 0.6047], ["Ca", 0.9483, 0.9236, 0.7416], ["O", 0.5811, 0.1204, 0.8751], ["Si", 0.9479, 0.3059, 0.4877], ["O", 0.5794, 0.9603, 0.0358], ["N", 0.9269, 0.8184, 0.3047], ["Si", 0.5371, 0.9934, 0.911], ["O", 0.9017, 0.1754, 0.5171], ["O", 0.8137, 0.1733, 0.0184], ["O", 0.8551, 0.6015, 0.331], ["O", 0.4701, 0.4899, 0.1116], ["O", 0.832, 0.374, 0.5146], ["O", 0.3384, 0.618, 0.967], ["O", 0.0345, 0.3287, 0.5881], ["O", 0.0573, 0.2453, 0.1424], ["O", 0.766, 0.9571, 0.2115], ["O", 0.3655, 0.3274, 0.7955], ["Ca", 0.2785, 0.9949, 0.7678], ["Si", 0.8439, 0.5567, 0.197], ["O", 0.0921, 0.0515, 0.7572], ["Ca", 0.4422, 0.194, 0.5556], ["Ca", 0.636, 0.4299, 0.1943], ["Si", 0.4655, 0.5663, 0.0012], ["Si", 0.4858, 0.6206, 0.6473], ["Si", 0.2587, 0.729, 0.64], ["O", 0.375, 0.4623, 0.4477], ["O", 0.7226, 0.5894, 0.1501], ["O", 0.5773, 0.6451, 0.5463], ["Si", 0.3145, 0.3515, 0.3818], ["Si", 0.895, 0.9442, 0.2516], ["O", 0.2339, 0.3897, 0.2822], ["O", 0.1676, 0.9761, 0.3564], ["O", 0.7791, 0.8112, 0.6841], ["Ca", 0.4123, 0.7823, 0.8799], ["Ca", 0.8966, 0.404, 0.7103], ["O", 0.287, 0.8113, 0.7422], ["Si", 0.8617, 0.7066, 0.6491], ["O", 0.9485, 0.6072, 0.127], ["N", 0.1146, 0.0865, 0.9838], ["O", 0.1778, 0.9153, 0.1307], ["Si", 0.4759, 0.4086, 0.7873], ["O", 0.5127, 0.6889, 0.7563], ["Ca", 0.0637, 0.8371, 0.4506], ["O", 0.8924, 0.719, 0.5091], ["O", 0.3668, 0.6571, 0.5921], ["Ca", 0.1286, 0.1647, 0.3171], ["Ca", 0.6529, 0.9444, 0.6431], ["Si", 0.6311, 0.1989, 0.7751], ["Si", 0.0821, 0.1446, 0.8543], ["Ca", 0.7045, 0.2224, 0.4949], ["Ca", 0.3965, 0.0332, 0.1127], ["N", 0.6988, 0.7611, 0.3807], ["O", 0.5386, 0.6798, 0.9954], ["Si", 0.1658, 0.1941, 0.0749], ["Ca", 0.361, 0.9373, 0.4662], ["Ca", 0.6744, 0.7349, 0.8345], ["O", 0.2634, 0.255, 0.4613], ["O", 0.1665, 0.5494, 0.0844], ["O", 0.3606, 0.9279, 0.2639], ["O", 0.3992, 0.9861, 0.9163], ["O", 0.132, 0.6592, 0.8926], ["O", 0.2175, 0.4603, 0.873], ["O", 0.763, 0.2341, 0.8001], ["N", 0.4493, 0.3147, 0.3323], ["O", 0.4967, 0.4797, 0.8989], ["O", 0.967, 0.2187, 0.8555], ["O", 0.9938, 0.301, 0.361], ["O", 0.8411, 0.0335, 0.8495], ["Si", 0.2511, 0.3288, 0.8742], ["Si", 0.2294, 0.8993, 0.2621], ["O", 0.229, 0.7942, 0.5251], ["Si", 0.5086, 0.4138, 0.4225], ["Si", 0.0715, 0.9641, 0.0529], ["Si", 0.573, 0.7471, 0.4459], ["O", 0.4735, 0.4883, 0.6784], ["O", 0.7721, 0.7859, 0.9833], ["Si", 0.889, 0.045, 0.4791], ["Si", 0.8369, 0.7343, 0.3779], ["O", 0.8011, 0.5853, 0.6651], ["O", 0.2465, 0.1424, 0.1719], ["O", 0.5637, 0.3463, 0.5247], ["O", 0.1733, 0.2381, 0.8019], ["O", 0.8521, 0.4202, 0.1981], ["O", 0.1995, 0.7671, 0.2897], ["O", 0.9224, 0.0495, 0.3427], ["O", 0.4975, 0.178, 0.1684], ["O", 0.4703, 0.7266, 0.362], ["Ca", 0.7357, 0.533, 0.4877], ["Ca", 0.6524, 0.7576, 0.1268], ["O", 0.1697, 0.6301, 0.673], ["O", 0.0041, 0.5154, 0.7967], ["Si", 0.2095, 0.5655, 0.959], ["N", 0.9751, 0.7298, 0.7347], ["Ca", 0.7756, 0.9715, 0.0202], ["O", 0.5772, 0.3221, 0.7726], ["Ca", 0.8622, 0.2308, 0.1954], ["Ca", 0.9268, 0.6977, 0.9501], ["Si", 0.8439, 0.1631, 0.8883], ["Ca", 0.3157, 0.648, 0.3948], ["N", 0.2483, 0.2826, 0.0035], ["O", 0.6132, 0.1392, 0.6551], ["O", 0.9715, 0.9688, 0.5511], ["O", 0.9709, 0.9939, 0.1446], ["Ca", 0.0628, 0.4265, 0.198], ["Si", 0.5375, 0.2037, 0.2944], ["O", 0.7563, 0.0217, 0.4905], ["Si", 0.0689, 0.6282, 0.7667], ["Ca", 0.158, 0.1837, 0.6086], ["O", 0.5773, 0.9034, 0.8179]]}, "structure_after_r2scan": {"lattice_angstrom": [[12.107, -0.031, 0.321], [-0.031, 11.859, 0.298], [0.321, 0.298, 11.758]], "sites_fractional": [["Ca", 0.0864, 0.7206, 0.1552], ["O", 0.0327, 0.862, 0.0], ["Ca", 0.3688, 0.3178, 0.1443], ["O", 0.6642, 0.2283, 0.2981], ["O", 0.5096, 0.1084, 0.4148], ["O", 0.5356, 0.8655, 0.4804], ["O", 0.6126, 0.491, 0.3572], ["Ca", 0.6479, 0.978, 0.3438], ["O", 0.3133, 0.0697, 0.6215], ["Ca", 0.938, 0.927, 0.743], ["O", 0.5831, 0.1169, 0.8911], ["Si", 0.9413, 0.2981, 0.4903], ["O", 0.5659, 0.948, 0.0488], ["N", 0.9408, 0.8214, 0.2998], ["Si", 0.5346, 0.9872, 0.9198], ["O", 0.8895, 0.1689, 0.527], ["O", 0.8028, 0.1769, 0.0231], ["O", 0.8508, 0.6027, 0.3287], ["O", 0.4643, 0.4858, 0.1134], ["O", 0.8286, 0.3699, 0.5158], ["O", 0.3338, 0.6174, 0.961], ["O", 0.0255, 0.3218, 0.5866], ["O", 0.0642, 0.2496, 0.1304], ["O", 0.7887, 0.9815, 0.2106], ["O", 0.3634, 0.3359, 0.771], ["Ca", 0.2638, 0.9916, 0.7856], ["Si", 0.8413, 0.5512, 0.1977], ["O", 0.0835, 0.0589, 0.7566], ["Ca", 0.4368, 0.2045, 0.5893], ["Ca", 0.6344, 0.4201, 0.1882], ["Si", 0.4552, 0.5595, 0.9972], ["Si", 0.4957, 0.634, 0.6364], ["Si", 0.2664, 0.7379, 0.6364], ["O", 0.386, 0.4772, 0.4336], ["O", 0.7245, 0.58, 0.1453], ["O", 0.5796, 0.6483, 0.5229], ["Si", 0.3241, 0.3609, 0.3839], ["Si", 0.9094, 0.9528, 0.2548], ["O", 0.2398, 0.3828, 0.2856], ["O", 0.1569, 0.9699, 0.3575], ["O", 0.7753, 0.8096, 0.6837], ["Ca", 0.4182, 0.7827, 0.8708], ["Ca", 0.8958, 0.4035, 0.7109], ["O", 0.2907, 0.8117, 0.7427], ["Si", 0.8574, 0.7053, 0.6502], ["O", 0.9465, 0.6065, 0.1251], ["N", 0.1259, 0.088, 0.9774], ["O", 0.1888, 0.9111, 0.1319], ["Si", 0.4779, 0.4091, 0.7805], ["O", 0.5281, 0.7139, 0.7323], ["Ca", 0.064, 0.8251, 0.465], ["O", 0.8868, 0.715, 0.5055], ["O", 0.3732, 0.6618, 0.5921], ["Ca", 0.1055, 0.1472, 0.3037], ["Ca", 0.6352, 0.9247, 0.6358], ["Si", 0.6323, 0.1945, 0.7818], ["Si", 0.0783, 0.1503, 0.853], ["Ca", 0.6982, 0.2205, 0.4996], ["Ca", 0.3914, 0.0249, 0.1185], ["N", 0.7114, 0.7786, 0.3642], ["O", 0.534, 0.6699, 0.9842], ["Si", 0.174, 0.1954, 0.0663], ["Ca", 0.3637, 0.966, 0.4668], ["Ca", 0.6754, 0.7295, 0.8443], ["O", 0.2845, 0.2733, 0.4855], ["O", 0.1608, 0.5486, 0.0832], ["O", 0.3538, 0.9144, 0.2756], ["O", 0.3993, 0.9796, 0.9188], ["O", 0.1245, 0.6572, 0.8856], ["O", 0.2185, 0.4646, 0.8676], ["O", 0.7612, 0.2338, 0.8011], ["N", 0.4579, 0.3226, 0.3279], ["O", 0.4819, 0.4694, 0.8985], ["O", 0.9636, 0.2222, 0.8605], ["O", 0.9928, 0.2934, 0.3616], ["O", 0.8421, 0.035, 0.8605], ["Si", 0.2533, 0.3335, 0.8629], ["Si", 0.2239, 0.891, 0.2699], ["O", 0.2449, 0.8103, 0.5204], ["Si", 0.5145, 0.4179, 0.4178], ["Si", 0.0847, 0.9669, 0.0586], ["Si", 0.5828, 0.7516, 0.4183], ["O", 0.4966, 0.5018, 0.6775], ["O", 0.7656, 0.786, 0.9901], ["Si", 0.8807, 0.0407, 0.4855], ["Si", 0.8426, 0.7374, 0.3702], ["O", 0.7971, 0.5823, 0.6719], ["O", 0.2433, 0.1387, 0.1691], ["O", 0.5578, 0.3465, 0.5258], ["O", 0.1685, 0.249, 0.799], ["O", 0.8515, 0.4143, 0.2051], ["O", 0.1921, 0.7576, 0.2992], ["O", 0.9256, 0.0531, 0.3497], ["O", 0.4894, 0.1627, 0.185], ["O", 0.5044, 0.7202, 0.3179], ["Ca", 0.7367, 0.53, 0.4918], ["Ca", 0.6265, 0.7352, 0.1394], ["O", 0.1682, 0.6444, 0.6624], ["O", 0.0115, 0.5085, 0.7819], ["Si", 0.2047, 0.567, 0.9539], ["N", 0.9688, 0.7294, 0.7316], ["Ca", 0.7567, 0.968, 0.0259], ["O", 0.5733, 0.3165, 0.7749], ["Ca", 0.8576, 0.2225, 0.1933], ["Ca", 0.9257, 0.7098, 0.9584], ["Si", 0.8405, 0.1648, 0.8927], ["Ca", 0.3381, 0.6714, 0.387], ["N", 0.2662, 0.2792, 0.9923], ["O", 0.6132, 0.1329, 0.6657], ["O", 0.9602, 0.959, 0.5535], ["O", 0.9994, 0.0125, 0.1588], ["Ca", 0.0641, 0.4203, 0.2046], ["Si", 0.5301, 0.1992, 0.3056], ["O", 0.7491, 0.0175, 0.4914], ["Si", 0.0658, 0.6294, 0.76], ["Ca", 0.1607, 0.1935, 0.6095], ["O", 0.5838, 0.9027, 0.8277]]}, "run_times": ["r²SCAN and HSE06 on the channel's crystal in our DFT code (8 atoms): 8 s on 16 vCPUs (Intel Xeon).", "melt, quench and vibrations of the glass with PET-MAD, 6 runs (117 atoms): 1,883 to 2,246 s each on 4 vCPUs (AMD EPYC).", "r²SCAN relaxation of the glass in our DFT code, 6 runs (117 atoms): 267 to 986 s each on 16 vCPUs (Intel Xeon).", "levels of the glass in our DFT code, once with HSE06 and twice with dielectric-dependent PBE0, 6 runs (117 atoms): 389 to 621 s each on 16 vCPUs (Intel Xeon).", "melt and quench of the insulator on the channel with PET-MAD, 10 runs (291 atoms): 505 to 1,709 s each on 16 vCPUs (AMD EPYC, Intel Xeon).", "r²SCAN relaxation of the stack in our DFT code, 10 runs (387 atoms): 194 to 575 s each on 16 vCPUs (Intel Xeon)."]}